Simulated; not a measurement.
{"title": "SiH₂Cl* → SiHCl* + H*, at the two atoms of one dimer (Ge–SiH₂Cl and Ge–Cl) on Ge(001)-2×1, strained by −3.0% in its plane", "sort": "decomposition of an adsorbed fragment", "process": "epitaxy on Ge from the vapour, or its doping, pretreatment or contamination", "equation": "SiH₂Cl* → SiHCl* + H*", "surface": "Ge(001)-2×1, strained by −3.0% in its plane: rows of dimers, eight to a cell. It is clean but for the reacting site. The site is the two atoms of one dimer (Ge and Ge), of which the first bears SiH₂Cl and the second Cl. In the equation, * marks a group on the surface.", "series": [{"series": "decomposition of an adsorbed fragment, as the strain changes (reaction: SiH₂Cl* → SiHCl* + H*; crystal: Ge; face: (001)-2×1; cover of the other sites: none; other atom's group: Cl; at the two atoms of one dimer (Ge–SiH₂Cl and Ge–Cl))", "what_changes": "the strain", "here": "strained by −3.0% in its plane"}, {"series": "decomposition of an adsorbed fragment, as the crystal changes (reaction: SiH₂Cl* → SiHCl* + H*; face: (001)-2×1; cover of the other sites: none; site: the two atoms of one dimer; other atom's group: Cl; strain: strained by −3.0% in its plane)", "what_changes": "the crystal", "here": "Ge, at the two atoms of one dimer (Ge–SiH₂Cl and Ge–Cl)"}, {"series": "decomposition of an adsorbed fragment, as the reaction changes (crystal: Ge; face: (001)-2×1; cover of the other sites: none; other atom's group: Cl; strain: strained by −3.0% in its plane; at the two atoms of one dimer (Ge–SiH₂Cl and Ge–Cl))", "what_changes": "the reaction", "here": "SiH₂Cl* → SiHCl* + H*"}], "method": {"slab": "The slab has 7 atomic layers, and was built, before its strain, at the bulk's r²SCAN+rVV10 lattice constants. Its lowest two layers are held, as is the underside's ending of H. The top's reconstruction and cover were chosen, and weren't tested against others. For this record DFT relaxed all but the 64 held atoms of the slab's 149 (Ge₁₁₂SiH₃₄Cl₂), in a periodic cell of 15.52 by 15.52 Å at 90° (2.41 nm²) that is 25 Å high.", "dft": "Plane-wave PAW DFT in our DFT code, with a cutoff of 510 eV (around which the plane waves fade out), the single k-point (0.25, 0.25), Gaussian smearing of 0.02 eV and a dipole correction. Structures were converged on r²SCAN+rVV10's own forces, to 0.03 eV/Å unless a doubt says otherwise, by our optimiser, in which a learned potential only chooses the next point. Each energy is then a single point with a search for lower electronic states, magnetic ones included. The values in HSE06-D3(BJ), rev-vdW-DF2 and RPBE are such single points on r²SCAN+rVV10's structures, and not those methods' own minima or saddles. RPBE has no dispersion term, so can put a state that dispersion binds, as it does a large adsorbed molecule, far too high.", "search": "Paths were searched with the potential PET-MAD (PET-MAD-S 1.6, learned from r²SCAN without spin), with D3(BJ) added. From 7 choices of reacting atoms it relaxed 310 poses with the bonds half made, tried to climb from 49 of them to saddles, and drove the bonds from 30 other starts, and found 12 paths, repeats included. The choices were of these sorts: the group's H moves to a surface Ge atom that is two bonds from its site, and its Si atom bonds to a surface Ge atom that is bonded to its site; the group's H moves to a surface Ge atom that is two bonds from its site, and its Si atom bonds to a surface Ge atom that is two bonds from its site; the group's H moves to a surface Ge atom that is three or more bonds from its site, and its Si atom bonds to a surface Ge atom that is bonded to its site; the group's H moves to a surface Ge atom that is three or more bonds from its site, and its Si atom bonds to a surface Ge atom that is two bonds from its site. 3 of the lowest paths were then tried in DFT. A path, or another reaction altogether, may exist.", "zero_point_terms": "They are harmonic, from the vibrations of 13 atoms at and around the reacting bonds, with all the others held. Each is for r²SCAN+rVV10's own states, and needn't suit a method whose value is between others.", "warnings": "The optimiser's points go through the program's interface for dynamics, which can warn of a trajectory's energy whenever the search jumps to an unrelated structure. A real change of electronic state at a given structure shows against its single point, and is then listed as a doubt."}, "known_errors": ["This sort of step missed our check against measurements. Against a barrier that we estimated from the measured lifetime of SiH₃ on Si(001) and an assumed prefactor, with zero-point terms added and the lowest of our mechanisms, r²SCAN+rVV10 was 0.34 eV too low (36% of its size). On the same structures the error was 0.34 eV (37%) in HSE06-D3(BJ), 0.53 eV (56%) in rev-vdW-DF2, 0.40 eV (43%) in RPBE.", "In 94 random steps of this kind, a second search with two to four times the tries found a path more than 0.1 eV lower, or one with no barrier, in 6, where barriers averaged 1.0 eV. Six slower ones hadn't ended, and neither search can find a mechanism that wasn't among its routes.", "On our structures, mostly of non-metals, VASP's single points repeated 133 of r²SCAN+rVV10's barriers to 0.008 eV on average (1% of their mean size), and 159 reaction energies to 0.012 eV (1%). A finer k-mesh moved such values by under 0.01 eV on average (under 1%), and by 0.17 eV at most.", "Energies are electronic ones, extrapolated to no smearing, with no zero-point, thermal or entropy terms and no spin–orbit coupling. They hold for this slab and coverage, and the slab's size wasn't varied for this case."], "doubts": ["Some of these results are doubtful; see the notes after them."], "reacting_bonds": {"where_the_product's_search_began": "the group's H moves to a surface Ge atom that is two bonds from its site, and its Si atom bonds to a surface Ge atom that is two bonds from its site", "bonds_to_form": ["H148–Ge15", "Si146–Ge7"], "bonds_to_break": ["Si146–H148"]}, "outcome": "No path for this step was found, so the barrier is unknown. One search ended thus: “The search hadn't ended after 540 DFT calculations.” The surface after the step is the product that the potential put first, relaxed by DFT. The lowest product found is another.", "values": [{"quantity": "barrier", "definition": "No path was found.", "eV": null}, {"quantity": "reaction energy", "definition": "The energy of the surface after the step less that of the surface before the step. It's negative where the step releases energy.", "eV": {"r²SCAN+rVV10": 0.09, "HSE06-D3(BJ)": 0.23, "rev-vdW-DF2": 0.49, "RPBE": 0.44}, "agreement": "The slab's 3 methods with dispersion agree on the sign, and span 0.40 eV. RPBE, without dispersion, has the same sign as r²SCAN+rVV10.", "zero_point_term_to_add_eV": {"r²SCAN+rVV10": -0.01}}, {"quantity": "reaction energy to the lowest product found", "definition": "The same equation's energy, to the lowest product of a separate search over sites and conformers, which was built by rule and relaxed by DFT. No path to that product was calculated. This case's series take this value. Its route or site, before it relaxed: the group's Si atom bridges to a Ge atom of the next dimer along the row, and what it loses takes that dimer's other atom. In it Ge15 is bonded to Si146, Ge27, Ge16 and Ge31; Ge16 is bonded to H148, Ge28, Ge32 and Ge15; Si146 is bonded to H149, Cl147, Ge11 and Ge15; H148 is bonded to Ge16.", "eV": {"r²SCAN+rVV10": -0.3, "HSE06-D3(BJ)": -0.24, "rev-vdW-DF2": -0.1, "RPBE": -0.13}, "agreement": "The slab's 3 methods with dispersion agree on the sign, and span 0.20 eV, or 67% of r²SCAN+rVV10's value. RPBE, without dispersion, has the same sign as r²SCAN+rVV10."}], "notes": ["The search met a form of the surface 0.03 eV below the one that it began from, and energies count from the lower. A state that doesn't share that form may be too high by about as much."], "states": {"about": "All of these are r²SCAN+rVV10's, unless a key names another method. An atom's number is its place in the cell, and a bonded neighbour is any atom within about 1.3 times the sum of the covalent radii, which at a saddle can be a mere contact. Energies count from the surface before the step, with any arriving gas far away. Stiff vibrations are the harmonic ones above 1300 cm⁻¹, of the atoms around the reacting bonds alone. Bader's charges are left out where their basins were doubtful, and on a slab with covalent bonds between like atoms, where their signs can mislead. Löwdin's are on another scale, and are too positive by the electrons that their orbitals miss, as their mean shows. Atoms' moments are Hirshfeld's. A slab's gap and edges are those of the whole thin slab at its k-points, surface states and underside included, so they aren't the material's own. Those points omit Γ, so they can overstate even the slab's gap, and serve only to compare states. The dipole is the whole cell's, and is positive where its positive end is on top.", "in_order": [{"state": "the surface before the step", "is": "a minimum", "energy_eV": 0.0, "lengths_Å": {"H148–Ge15": 6.21, "Si146–Ge7": 4.78, "Si146–H148": 1.48}, "stiff_vibrations_per_cm": [2216, 2234], "bonded_neighbours_Å": {"Ge7": "Ge19 2.41, Ge23 2.41, Ge8 2.52", "Ge15": "Ge31 2.41, Ge27 2.41, Ge16 2.51", "Si146": "H149 1.48, H148 1.48, Cl147 2.08, Ge11 2.36", "H148": "Si146 1.48"}, "loewdin_charges_e": {"Ge7": 0.21, "Ge15": 0.21, "Si146": 0.67, "H148": -0.06, "mean of all atoms": 0.03}, "gap_eV": {"r²SCAN+rVV10": 0.8, "HSE06-D3(BJ)": 1.18}, "band_edges_from_the_vacuum_eV": {"r²SCAN+rVV10": {"highest_filled": -5.13, "lowest_empty": -4.32}, "HSE06-D3(BJ)": {"highest_filled": -5.25, "lowest_empty": -4.07}}, "dipole_e_Å": -0.23}, {"state": "the surface after the step", "is": "a minimum", "energy_eV": 0.09, "lengths_Å": {"H148–Ge15": 1.54, "Si146–Ge7": 2.43, "Si146–H148": 5.89}, "stiff_vibrations_per_cm": [2061, 2145], "bonded_neighbours_Å": {"Ge7": "Si146 2.43, Ge23 2.43, Ge19 2.50, Ge8 2.51", "Ge15": "H148 1.54, Ge27 2.43, Ge31 2.44, Ge16 2.51", "Si146": "H149 1.49, Cl147 2.06, Ge7 2.43, Ge11 2.43", "H148": "Ge15 1.54"}, "loewdin_charges_e": {"Ge7": -0.04, "Ge15": 0.1, "Si146": 0.58, "H148": -0.01, "mean of all atoms": 0.03}, "moments_muB": {"cell": 0.0, "Ge8": 0.52, "Ge16": -0.52}, "gap_eV": {"r²SCAN+rVV10": 0.68, "HSE06-D3(BJ)": 1.02}, "band_edges_from_the_vacuum_eV": {"r²SCAN+rVV10": {"highest_filled": -5.26, "lowest_empty": -4.58}, "HSE06-D3(BJ)": {"highest_filled": -5.4, "lowest_empty": -4.38}}, "dipole_e_Å": -0.37}]}, "structures": {"about": "Positions in Å of the reacting groups and the atoms that hold them, with the vacuum along +z. The slab is periodic in its plane, so two bonded atoms may be printed a cell apart. The minima and saddles are r²SCAN+rVV10's.", "the surface before the step": "Ge7 8.79 3.84 15.17; Ge8 11.16 3.89 16.00; Ge11 8.51 7.76 15.53; Ge15 8.80 11.69 15.16; Ge16 11.17 11.63 15.99; Ge19 7.83 1.80 14.31; Ge23 7.83 5.84 14.22; Ge27 7.83 9.68 14.23; Ge31 7.83 13.73 14.31; Si146 7.57 7.71 17.70; Cl147 5.50 7.69 17.51; H148 7.96 6.48 18.42; H149 7.91 8.91 18.49", "the surface after the step": "Ge7 8.38 4.05 15.56; Ge8 10.88 3.94 15.59; Ge11 8.42 7.56 15.58; Ge15 8.38 11.67 15.58; Ge16 10.88 11.63 15.63; Ge19 7.80 1.89 14.44; Ge23 7.92 5.82 13.95; Ge27 7.79 9.64 14.38; Ge31 7.83 -1.83 14.33; Si146 7.59 5.81 17.05; Cl147 8.05 5.80 19.05; H148 7.84 11.69 17.02; H149 6.11 5.85 16.92"}, "notes_on_the_results": {"doubts": ["A further relaxation, which began with an unpaired electron on each lone dangling bond, lowered the surface after the step by 0.15 eV in r²SCAN+rVV10, and the values use that form. The way to it wasn't calculated, and any other state with two such bonds may be too high by about as much."]}, "run_times": ["relaxations with the learned potential PET-MAD and D3(BJ) (149 atoms): 73 s on 8 vCPUs (AMD EPYC).", "r²SCAN+rVV10 relaxation in our DFT code, with the learned potential PET-MAD choosing the steps, 16 runs (149 to 151 atoms): 145 to 1,720 s each on 16 vCPUs (AMD EPYC, AMD EPYC 9755, Intel Xeon, Intel Xeon 6975P-C).", "r²SCAN+rVV10 single point in our DFT code, with a search for lower electronic states, 15 runs (149 atoms): 221 to 1,605 s each on 16 vCPUs (AMD EPYC, Intel Xeon).", "search for the step's paths with the learned potential PET-MAD and D3(BJ), 2 runs (149 atoms): 4,129 to 6,504 s each on 16 vCPUs (Intel Xeon).", "r²SCAN+rVV10 search for saddles and their ends in our DFT code, with the learned potential PET-MAD choosing the steps, 2 runs (149 atoms): 19,867 to 28,414 s each on 16 vCPUs (AMD EPYC).", "search for the lowest product with the learned potential PET-MAD and D3(BJ) (149 atoms): 306 s on 16 vCPUs (Intel Xeon).", "rev-vdW-DF2 single point in our DFT code, with a search for lower electronic states, 3 runs (149 atoms): 248 to 553 s each on 16 vCPUs (AMD EPYC, Intel Xeon).", "RPBE single point in our DFT code, with a search for lower electronic states, 3 runs (149 atoms): 135 to 499 s each on 16 vCPUs (AMD EPYC, Intel Xeon).", "HSE06-D3(BJ) single point in our DFT code, with a search for lower electronic states, 3 runs (149 atoms): 37 to 40 s each on one H100.", "r²SCAN+rVV10 force constants by finite differences in our DFT code, 2 runs (149 atoms): 1,520 to 9,277 s each on 16 vCPUs (AMD EPYC, Intel Xeon)."]}